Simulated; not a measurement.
{"formula": "Sr3LaCo2O8", "space_group": "Cm", "property": "band gap and magnetic moments under pressure", "method": {"name": "r²SCAN+U (U = 2.3 eV on Co), from cells of slightly less and more volume with the shape and atoms relaxed, at 0 K", "program": "dft", "known_error": "In our tests of r²SCAN on nine mostly stiff crystals without moments, the gap's dE/d ln V was on average 1.0 eV from the measured one and its dE/dP 7 meV per GPa, though a soft crystal's error per GPa can be many times that, and those tests say nothing of a magnet's slopes."}, "notes": ["The remaining notes are on the crystal's structure and ground state.", "The crystal's structure is within 0.1 Å of space group Amm2.", "In our tests on oxides, the gap in r²SCAN with a U missed measured ones by 0.5 eV on average, and was about as often too wide as too narrow.", "r²SCAN+U can choose the wrong magnetic order, or give one to a crystal that really has none.", "With a U, an order of the d orbitals can distort a crystal far more than it really does."], "caution": "Some of these results are doubtful; see the notes after them.", "values": {"gap_slope_with_pressure_meV_per_GPa": -0.9, "gap_slope_with_log_volume_eV": 0.12, "least_direct_gap_slope_with_log_volume_eV": 0.15, "log_moment_slope_with_log_volume": 0.3, "hydrostatic_bulk_modulus_GPa": 140}, "structure": {"cell": {"a": 12.52, "b": 5.41, "c": 5.368, "beta": 90.03}, "sites": [["Sr", "2a", 0, 0, 0], ["Sr", "2a", 0.2135, 0, 0.4996], ["Sr", "2a", 0.4974, 0, 0.4985], ["La", "2a", 0.7159, 0, 0.9978], ["Co", "2a", 0.3586, 0, 0.9995], ["Co", "2a", 0.8585, 0, 0.4996], ["O", "2a", 0.0116, 0, 0.4974], ["O", "2a", 0.1946, 0, 0.9984], ["O", "2a", 0.5277, 0, 0], ["O", "2a", 0.6997, 0, 0.5016], ["O", "4b", 0.3541, 0.256, 0.2484], ["O", "4b", 0.3556, 0.2558, 0.7499]], "relaxed_in": "r²SCAN+U (U = 2.3 eV on Co)", "starting_structure": "a calculated one from the Materials Project"}, "ground_state": {"method": "r²SCAN+U", "program": "dft", "energy_above_hull_meV_per_atom": 0, "band_gap_eV": 0.79, "magnetic_order": "antiferromagnetic", "kind_of_order_is_decided_in_this_method": false}, "notes_on_the_results": {"notes": ["With 2% less and more volume (steps of 0.02 in ln V), and the shape and atoms relaxed, in the same magnetic order, the pressure changes by +2.93 and −2.66 GPa, which is a bulk modulus of 140 GPa. Each 1% of volume changes a by 0.33%, b by 0.34% and c by 0.33%, and the angles too.", "The r²SCAN+U gap changes by −5 meV when squeezed and by 0 meV when stretched, so dE/d ln V is 0.12 eV and dE/dP is −0.9 meV per GPa. The two sides differ, so that slope is rough.", "The least direct gap changes by −6 meV when squeezed and by 0 meV when stretched, so its dE/d ln V is 0.15 eV and its dE/dP is −1.0 meV per GPa. The two sides differ, so that slope is rough.", "The integral of the spin density's size, which is 0.39 μB per atom, changes by −0.58% when squeezed and by +0.61% when stretched, so d ln m/d ln V is 0.30.", "A small strain leads to a lower energy, so the structure may be unstable, and these results are for it with its symmetry kept.", "A slope of under 1 eV in the volume is within the method's error, so even its sign is unsure.", "The remaining notes are on the crystal's structure and ground state.", "The crystal's relaxation began in space group Amm2 with 14 atoms in the primitive cell, and didn't keep that symmetry."]}, "run_times": {"this_property": ["r²SCAN+U relaxation in a fixed cell, 7 runs (28 atoms, 100 k-points, spin-polarised): from 93 s (2 steps) to 2.8 min (5 steps) on 16 vCPUs (AMD EPYC), summing to 16 min.", "r²SCAN+U single point with band energies, 3 runs (28 atoms, 100 k-points, bands at 39 k-points, spin-polarised): 39 to 50 s each on 16 vCPUs (AMD EPYC), summing to 2.3 min.", "Together these used 4.9 vCPU-hours."]}}